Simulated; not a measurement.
{"formula": "ZrTe", "space_group": "Pnma", "property": "surface energy and work function", "of": {"face": "(1 0 0)", "termination": "Te, with Zr at 2.11 Å beneath it as cut"}, "method": {"name": "r²SCAN on a slab", "program": "dft", "known_error": "In our r²SCAN tests, work functions were 0.2 eV too low on average and up to 0.7 (37 faces of 16 crystals), and five elements' mean surface energies within 21% of measurement; compounds' are untested."}, "notes": ["The surface stress is rough: in our test on one face of a metal, it went from 0.8 to 1.9 N/m with the mesh and the thickness.", "The cut isn't flat, but goes round some atoms.", "The cut breaks 22.5 Zr–Te (3.00 to 3.10 Å) bonds per nm², for the two new faces together.", "The slab is bare and stoichiometric. A learned potential (PET-OMat) chose its cut and starting positions, from which r²SCAN relaxed it. A reconstruction may have been missed, and no other thickness was tried.", "The values leave out spin–orbit coupling.", "The remaining notes are on the crystal's structure and ground state.", "A real form can lie above another if it is made at high pressure or temperature. DFT can also misrank two forms, as r²SCAN puts rutile above anatase, and hcp Co above bcc."], "structure": {"cell": {"a": 7.439, "b": 3.813, "c": 6.992}, "sites": [["Zr", "4c", 0.0077, 0.25, 0.1876], ["Te", "4c", 0.2087, 0.25, 0.5752]], "relaxed_in": "r²SCAN", "starting_structure": "a measured one from the Crystallography Open Database", "slab": {"atoms": 16, "thickness_A": 14.9, "surface_cell": {"a": 3.81, "b": 6.99, "gamma": 90.0}}}, "values": {"surface_energy_J_per_m2": 1.1, "work_function_eV": 4.61, "tensile_surface_stress_averaged_over_directions_N_per_m": 0.2, "outer_atoms_move_out_from_slab_middle_A": {"Te": -0.12}}, "ground_state": {"method": "r²SCAN", "program": "dft", "energy_above_hull_meV_per_atom": 25, "magnetic_order": "none"}, "notes_on_the_results": {"notes": ["The remaining notes are on the crystal's structure and ground state.", "The crystal lies 25 meV per atom above another structure of this formula, a measured one (COD 1541211) in space group P-6m2."]}, "run_times": {"this_property": ["The learned potential PET-OMat, first guess at the structure, which DFT may not use (8 atoms): 7 s on 4 vCPUs (Intel Xeon).", "The learned potential PET-OMat, screening and relaxations of candidate slabs, 3 runs (at most 112 atoms): from 31 s (1 face) to 2.5 min (14 faces) on 16 vCPUs (AMD EPYC), summing to 3.6 min.", "r²SCAN relaxation in a fixed cell, 3 runs (cell with vacuum): from 82 s (16 atoms, 60 k-points, 3 steps) to 3.4 min (24 atoms, 40 k-points, 3 steps) on 16 vCPUs (AMD EPYC), summing to 6.8 min.", "r²SCAN single point, 6 runs: from 13 s (8 atoms, 1,080 k-points) to 52 s (24 atoms, 90 k-points, cell with vacuum) on 16 vCPUs (AMD EPYC), summing to 3.0 min.", "Together these used 3.6 vCPU-hours.", "These runs were for 3 cuts of its faces together."]}}